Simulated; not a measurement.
{"formula": "CdO", "space_group": "Fm-3m", "property": "the optical frequencies, with the atoms that move in each", "method": {"name": "lattice dynamics at Γ, starting from the crystal as relaxed in HSEsol", "program": "our DFT code", "run_in": "HSEsol", "as_run": ["Our DFT code calculated the vibrations at Γ by perturbation theory in HSEsol, for the relaxed crystal."], "in_general": "The harmonic frequencies at the zone centre of the primitive cell are calculated in the ground state's own method and magnetic order, for a metal or an insulator. They leave out the longitudinal shift, anharmonicity and the rest of the zone, so they can't show that a crystal is stable. Against 15 or more crystals' measurements, r²SCAN's and HSE06's highest frequency was typically 2 or 3% off, more if soft. Our DFT code gives the force constants, or VASP the forces on displaced atoms, from which our own scripts take them. The scripts impose the crystal's symmetry and the acoustic sum rule, and find the modes."}, "notes": ["Our DFT code calculated the vibrations at Γ by perturbation theory in HSEsol, for the relaxed crystal."], "structure": {"cell": {"a": 4.656}, "sites": [["Cd", "4a", 0, 0, 0], ["O", "4b", 0.5, 0.5, 0.5]], "relaxed_in": "HSEsol", "starting_structure": "a measured one from the Crystallography Open Database"}, "values": {"lowest_optical_vibration_at_Γ_in_cm⁻¹": 267, "highest_vibration_at_Γ_without_the_longitudinal_shift_in_cm⁻¹": 267}, "notes_on_the_results": {"notes": ["Optical vibrations at Γ in cm⁻¹: 267 (×3). Its kinetic energy is 88% O and 12% Cd. In a polar crystal these are the transverse frequencies.", "Each element's frequency in cm⁻¹, if one of its atoms moved in every primitive cell, all in step, with the other atoms held, as a root mean square over sites and directions: Cd 94 and O 249. That leaves out the forces between an atom and its own copies, the nearest 3.3 Å away, so an atom that moved alone could be far faster. The root mean square of all the frequencies at Γ, with the three acoustic ones as zero, is 188 cm⁻¹."]}, "run_times": {"this_calculation": ["Our DFT code, HSEsol DFPT Γ-point phonons with their ground state (2 atoms, 8×8×8 k-mesh): 90 s on 16 vCPUs (Intel Xeon)."]}}